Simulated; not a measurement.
{"formula": "Hf4ZrRh5", "space_group": "P4/mmm", "property": "optical response and colour of a metal", "method": {"name": "r²SCAN", "program": "dft", "known_error": "In our tests on 21 metals, its reflectance near 633 nm missed the measured one by 4 percentage points in the median, but by 19 to 28 in copper, TiN and AuAl₂, and in an earlier test by 38 in VN."}, "notes": ["The spectrum is that of independent particles, without local fields or spin–orbit coupling. The free electrons' damping isn't calculated, but taken as 0.1 eV. The transitions between bands are smeared by 0.1 eV, and their lifetimes, which would smooth peaks and dips, are left out.", "A reflectance is a flat surface's at normal incidence, and the colour is that of its mirror reflection in daylight. They and ε are means over polarisations. The film is free-standing and has that mean ε, and the sunlight is AM1.5G. The sphere is far smaller than the wavelength, and a value for a range is a mean over photon energy. The dip is the lowest clear local minimum from 390 to 750 nm, and its place is only rough.", "The lowest plasmon is taken as the first energy at which ε₁ rises through zero with an ε₂ under 2, or under 5 if that zero is sharp. The strongest peak of energy loss can lie far higher. Over 8 eV ε₁ often grazes zero, so the plasmon can be many eV wide, and another zero could have counted. Its energy hasn't been tested against measurement."], "values": {"unscreened_plasma_energy_of_free_electrons_eV": 5.27, "least_unscreened_plasma_energy_over_polarisations_eV": 3.05, "polarisation_of_plasmon_and_onset": "across c", "lowest_plasmon_eV": 12.2, "interband_onset_eV": null, "reflectance_percent": {"450 nm": 32, "550 nm": 38, "633 nm": 55, "650 nm": 56}, "permittivity_at_633_nm": {"ε1": -4.8, "ε2": 9.8}, "dip_in_reflectance": {"wavelength_nm": 480, "reflectance_percent": 31}, "interband_ε2": {"0.5 eV": 123, "0.75 eV": 39, "1 eV": 20, "1.25 eV": 12, "1.5 eV": 11, "2 eV": 9.0, "3 eV": 8.6, "5 eV": 13}, "plasmonic_quality_−ε1/ε2_at_633_nm": 0.49, "colour_CIELAB": {"L*": 70, "a*": 11, "b*": 12, "C*": 16}, "sunlight_absorbed_by_an_opaque_piece_percent": 39, "daylight_through_a_10_nm_film_percent": 47, "width_of_hyperbolic_range_eV": 0.0, "absorption_of_a_small_sphere_in_water_um2_per_um3": {"400 to 700 nm": 20, "700 to 1350 nm": 6.5}, "mean_interband_ε2_from_800_to_2500_nm": 31}, "structure": {"cell": {"a": 3.231, "c": 16.618}, "sites": [["Hf", "2g", 0, 0, 0.2036], ["Hf", "2g", 0, 0, 0.402], ["Zr", "1a", 0, 0, 0], ["Rh", "1d", 0.5, 0.5, 0.5], ["Rh", "2h", 0.5, 0.5, 0.112], ["Rh", "2h", 0.5, 0.5, 0.3056]], "relaxed_in": "r²SCAN", "starting_structure": "a calculated one from the Alexandria database"}, "ground_state": {"method": "r²SCAN", "program": "dft", "energy_above_hull_meV_per_atom": 74, "magnetic_order": "none"}, "notes_on_the_results": {"notes": ["The free electrons' plasma energy is 5.27 eV (6.1 across c and 3.0 along c). The plasmon is given for light polarised across c, where the crystal conducts best. That polarisation's ε₁ first rises through zero at 2.24 eV, but with an ε₂ of 8.0 that is too damped to count as a plasmon. The lowest zero that is sharp, or has little loss, is the plasmon at 12.20 eV.", "Up to 8 eV, the mean ε₂ of the transitions between bands has a local peak of 19 at 4.4 eV. For light polarised across c, the ε₂ of the transitions between bands is already over 1 at 0.3 eV, the lowest energy that is looked at, so no onset is given. A clear window, in which it stays under 1 just above the plasmon, is looked for only where the plasmon lies under 5 eV.", "At 633 nm, depending on the polarisation, it reflects 53% across c and 58% along c, a contrast of 6 points by the unrounded values.", "Between 0.5 and 5 eV, a small sphere of it in water absorbs with its most prominent peak at 2.20 eV, where its cross-section for each volume is 29 μm² per μm³ and ε is −2.5 + 6.6i for the polarisation that absorbs most. By 5 eV that cross-section has risen further, to 41. The sphere's plasmon needs ε₁ near −3.5 and a small ε₂.", "From 4.47 eV to 4.61 eV, ε₁ is negative for one polarisation and positive for another, and that is the widest of several such stretches. But to count as hyperbolic it has to be larger in size than ε₂ in both, and no such range is 0.05 eV wide. Within that stretch it comes nearest at 4.52 eV, where ε is −0.85 + 18i across c and 0.89 + 18i along c."]}, "run_times": {"this_property": ["r²SCAN single point with independent-particle optics (10 atoms, 392 k-points, 207 bands, k·p interpolation between the k-points): 4.8 min on 4 vCPUs (Intel Xeon)."]}}